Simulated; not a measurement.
{"formula": "VF3·2H2O", "space_group": "P2_1/c", "property": "orbital make-up of the electronic states", "method": {"name": "r²SCAN+U+rVV10 (U = 1 eV on V), with Löwdin's projections of the states", "program": "our DFT code", "known_error": "In our tests on eleven compounds of Cr to Ni, VASP's U, which acts on other orbitals than our DFT code's, gave the d states 1 to 9 points more of the valence edge, in one made the lowest empty state another band's, and moved the d states' centre up by up to 0.4 eV and the anion's p down by up to 0.6 in the five where those were compared, while another choice of orbitals often changes a share by 10 to 60% of itself."}, "notes": ["Our DFT code projects the states on free atoms' orbitals, made orthogonal by Löwdin's method, and our own script averages over energy, so counts and shares are approximate.", "A shell's centre is the mean energy of the middle 80% of its filled states, over all its element's atoms, and its marks are the means around their 10% and 90% points. Its count includes its share of the bonds, so a formally empty shell has one too.", "What a shell has below the lowest energy that is counted, as in the 2s bands of N, O and F, is left out, so its count can be short.", "Energies are from the valence-band top, and states are counted down to −12 eV. A shell may have gaps between its marks, so its centre is a mean and needn't be a level. Weight in a distant band can pull a mark far out, and the centre too.", "The U lowers the filled states of the shell that it acts on and raises the empty ones, so these figures depend on its size.", "The shares of the highest filled and the lowest empty state are means over any states that are degenerate with them. Those within 0.3 eV can differ, since a flatter band nearby can outweigh that state.", "The rest of the states lies in shells that aren't named, such as most elements' outer s, or in no orbital, as between the atoms. Most metals' empty p shells aren't projected on, so their neighbours' counts and shares take in part of that weight.", "The remaining notes are on the crystal's structure and ground state.", "In our tests on five chlorides and bromides, the gap in r²SCAN with a U was up to 1.5 eV too narrow. We have tested no fluoride, whose gap may be several eV too narrow.", "r²SCAN+U+rVV10 can choose the wrong magnetic order, or give one to a crystal that really has none."], "caution": "The crystal's structure or ground state is in some doubt; see the notes after the results.", "values": {"filled_shells": {"V 3d": {"electrons_per_atom": 3.0, "centre_eV": -2.32, "lower_mark_eV": -6.4, "upper_mark_eV": 0.0}, "O 2p": {"electrons_per_atom": 5.0, "centre_eV": -5.37, "lower_mark_eV": -8.8, "upper_mark_eV": -2.8}, "H 1s": {"electrons_per_atom": 0.3, "centre_eV": -8.34, "lower_mark_eV": -9.0, "upper_mark_eV": -6.0}, "F 2p": {"electrons_per_atom": 5.6, "centre_eV": -4.78, "lower_mark_eV": -6.5, "upper_mark_eV": -3.6}}, "shares_within_0.3_eV_of_the_valence_band_top_percent": {"V 3d": 80, "F 2p": 11, "O 2p": 7, "H 1s": 1, "the rest": 1}, "shares_within_0.3_eV_of_the_conduction_band_bottom_percent": {"V 3d": 88, "F 2p": 10, "O 2p": 1, "the rest": 1}, "shares_of_the_highest_filled_state_percent": {"V 3d": 78, "F 2p": 12, "O 2p": 8, "the rest": 1}, "shares_of_the_lowest_empty_state_percent": {"V 3d": 89, "F 2p": 9, "O 2p": 1, "the rest": 1}}, "structure": {"cell": {"a": 5.398, "b": 9.81, "c": 7.161, "beta": 107.98}, "sites": [["V", "2a", 0, 0, 0], ["V", "2d", 0.5, 0, 0.5], ["O", "4e", 0.1265, 0.1634, 0.875], ["O", "4e", 0.2464, 0.6293, 0.0699], ["H", "4e", 0.2238, 0.148, 0.7812], ["H", "4e", 0.2265, 0.2318, 0.9684], ["H", "4e", 0.2464, 0.7241, 0.0246], ["H", "4e", 0.2485, 0.6326, 0.2075], ["F", "4e", 0.244, 0.6183, 0.4401], ["F", "4e", 0.2445, 0.0478, 0.2512], ["F", "4e", 0.3854, 0.1483, 0.6231]], "relaxed_in": "r²SCAN+U+rVV10 (U = 1 eV on V)", "starting_structure": "a measured one from the Crystallography Open Database"}, "ground_state": {"method": "r²SCAN+U+rVV10", "program": "our DFT code", "energy_above_hull_meV_per_atom": 0, "magnetic_order": "antiferromagnetic"}, "notes_on_the_results": {"notes": ["The remaining notes are on the crystal's structure and ground state.", "Its volume ends 5% smaller than in the measured structure from which it began. The calculation leaves out thermal and zero-point expansion.", "The electrons with a U may settle in several states, and this is the lowest that a search found in this cell."]}, "run_times": {"this_property": ["Our DFT code, r²SCAN+U+rVV10 single point with density of states (40 atoms, 60 k-points, 528-point k-mesh for the density of states, spin-polarised): 13 min on 16 vCPUs (AMD EPYC)."]}}